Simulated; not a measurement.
{"formula": "NaGe", "space_group": "C2/c", "property": "relaxed structure and formation energy", "method": {"name": "r²SCAN", "program": "dft", "known_error": "On alloys and other crystals with few anions or none in our tests, it missed measured formation enthalpies by 0.05 eV per atom and volumes by 1.5% on average. Its competing phases and elements may have used any of our builds. Put on one zero, their energies agreed within 0.13 meV per atom in nine of ten, but about one magnetic run in fifty ended in another state."}, "notes": ["A learned potential took the relaxation's first steps, and DFT finished it. No distortion of lower symmetry was looked for, except any that an order of spins or orbitals brings, so the crystal may be unstable against one.", "The hull is built from a list of measured and predicted phases of these elements, in the same method. Most of those were relaxed by a learned potential and then loosely by DFT, which in a few left the potential's cell as it was.", "A label such as Na1 counts that element's sites, in the structure's order.", "The formation energy is relative to bcc Na and diamond Ge."], "structure": {"cell": {"a": 12.182, "b": 6.546, "c": 11.185, "beta": 117.87}, "sites": [["Na", "8f", 0.1335, 0.0869, 0.4486], ["Na", "8f", 0.1435, 0.3351, 0.1416], ["Ge", "8f", 0.0682, 0.1951, 0.6866], ["Ge", "8f", 0.1003, 0.4623, 0.8623]], "relaxed_in": "r²SCAN", "before_relaxation": {"source": "a guess, made by putting other elements into another crystal's structure, and relaxing or resizing it with learned potentials", "space_group": "C2/c", "cell": {"a": 12.216, "b": 6.496, "c": 11.15, "beta": 118.15}, "sites": [["Na", "8f", 0.1379, 0.0869, 0.4478], ["Na", "8f", 0.1405, 0.3223, 0.1428], ["Ge", "8f", 0.0696, 0.1923, 0.6868], ["Ge", "8f", 0.1002, 0.4581, 0.8637]]}}, "values": {"formation_energy_eV_per_atom": -0.211, "energy_above_hull_meV_per_atom": 0, "cohesive_energy_eV_per_atom": 2.69, "band_gap_eV": 1.07, "gap_is_direct": false, "least_direct_gap_eV": 1.17, "density_g_per_cm3": 3.22, "volume_Å3_per_atom": 24.64, "magnetic_order": "none", "dimensions_of_bonding": 3, "is_polar": false, "nearest_neighbours_Å": {"Ge–Ge": 2.52, "Na–Ge": 2.87}, "neighbours": {"Na1": "5 Ge at 2.87 to 3.23 Å and 5 Na at 3.30 to 3.85 Å [1 more Ge at 3.70 Å]", "Na2": "8 Ge at 3.03 to 3.70 Å and 4 Na at 3.44 to 3.85 Å", "Ge1": "3 Ge (1 at 2.52, 1 at 2.55 and 1 at 2.64 Å) and 7 Na at 2.87 to 3.68 Å", "Ge2": "3 Ge (1 at 2.52, 1 at 2.55 and 1 at 2.56 Å) and 7 Na (5 at 3.03 to 3.23 and 2 at 3.70 Å) [1 more Na at 4.43 Å]"}, "lowest_mixture_of_other_formulas": [{"formula": "Na11Ge6", "space_group": "Cmcm", "share_of_atoms": 0.531, "formation_energy_eV_per_atom": -0.151, "structure_is_by_analogy": true}, {"formula": "NaGe2", "space_group": "C2/m", "share_of_atoms": 0.469, "formation_energy_eV_per_atom": -0.103, "structure_is_by_analogy": true}], "energy_above_that_mixture_meV_per_atom": -82}, "measured": ["Measured on NaGe (monoclinic, P21/c): density 3.09 g/cm³.", "Measured on NaGe (monoclinic, P21/c): density 3.14 g/cm³ (X-ray density)."], "notes_on_the_results": {"notes": ["Another structure of this formula, one from the Materials Project in space group P2_1/c, lies 2 meV per atom below the crystal, which counts as a tie, and its volume is about 2% larger.", "The relaxed crystal is itself among the listed phases, one built by analogy with a form of NaSi.", "No moments survive from a start with parallel spins.", "The band gap is indirect, from a point near k = (0.25, 0.5, −0.25) to the zone-boundary point k = (1, 0, 0). The least direct gap lies at the zone-boundary point k = (1, 0, 0). Here k is in the reciprocal axes of the conventional cell.", "At its size, the gap in r²SCAN is typically 20 to 40% too narrow, by our tests, and can be under half the real one."]}, "run_times": {"relaxation_and_ground_state": ["The learned potential PET-MAD, first guess at the structure, which DFT may not use (16 atoms): 15 s on 4 vCPUs (AMD EPYC).", "r²SCAN single point (16 atoms, 24 k-points, spin-polarised): 19 s on 4 vCPUs (Intel Xeon).", "r²SCAN single point (16 atoms, 108 k-points): 16 s on 16 vCPUs (Intel Xeon).", "r²SCAN relaxation (16 atoms, 24 k-points, 6 steps): 12 s on 16 vCPUs (Intel Xeon).", "r²SCAN single point with band energies, 2 runs (16 atoms, 24 k-points): 17 s (bands at 30 k-points) and 19 s (bands at 66 k-points) on 16 vCPUs (Intel Xeon).", "r²SCAN single point with band energies (16 atoms, 24 k-points, bands at 17 k-points): 14 s on 4 vCPUs (Intel Xeon).", "Together these used 20 vCPU-minutes."]}}